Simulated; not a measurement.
{"formula": "Ba3CrSb2O9", "space_group": "P-3m1", "property": "magnetic ground state among collinear orders", "method": {"name": "r²SCAN+U (U = 1 eV on Cr)", "program": "dft", "known_error": "On oxides and halides with a U in our tests, it told rightly whether a magnet has a net moment or is an antiferromagnet in 158 of 184, missed measured ordered moments by 0.3 μB on average, and gave an order to 10 of 11 that really have none. Its competing phases and elements may have used any of our builds. Put on one zero, their energies agreed within 0.13 meV per atom in nine of ten, but about one magnetic run in fifty ended in another state."}, "notes": ["The moments are spins alone, and a site's is that within a sphere whose radius is about 0.4 of its atom's shortest bond.", "The values with spin–orbit coupling rest on a further run, with no atom moved and the spins started along c. All the others leave it out.", "The polarisation is averaged over about 0.1 eV.", "Moments that are too large can reverse the polarisation's sign, as they do in iron."], "caution": "Some of these results are doubtful; see the notes after them.", "values": {"magnetic_order": "ferromagnetic", "kind_of_order_is_decided_in_this_method": true, "net_moment_μB_per_formula_unit": 3.57, "magnetisation_T": 0.2, "site_moments_μB": {"Cr": 2.71, "Sb": 0.03}, "spin_polarisation_at_fermi_level_percent": 28, "with_spin_orbit": {"sizes_of_spin_moments_μB": {"Cr": 2.71}, "net_spin_moment_μB_per_formula_unit": 3.54}, "without_it_on_the_same_k_points": {"sizes_of_spin_moments_μB": {"Cr": 2.71}, "net_spin_moment_μB_per_formula_unit": 3.54}, "list_of_orders": [{"order": "parallel spins", "energy_meV_per_magnetic_atom": 0}, {"order": "spins opposed in none of the Cr–Cr pairs at 5.80 Å and half at 7.11 Å", "energy_meV_per_magnetic_atom": 5.8}, {"order": "spins opposed in none of the Cr–Cr pairs at 5.80 Å and all at 7.11 Å", "energy_meV_per_magnetic_atom": 22}, {"order": "spins opposed in 2/3 of the Cr–Cr pairs at 5.80 Å and none at 7.11 Å", "energy_meV_per_magnetic_atom": 66}]}, "structure": {"cell": {"a": 5.797, "c": 7.109}, "sites": [["Ba", "1a", 0, 0, 0], ["Ba", "2d", "1/3", "2/3", 0.3382], ["Cr", "1b", 0, 0, 0.5], ["Sb", "2d", "1/3", "2/3", 0.8244], ["O", "3e", 0.5, 0, 0], ["O", "6i", 0.1673, 0.8327, 0.6679]], "relaxed_in": "r²SCAN+U (U = 1 eV on Cr)", "starting_structure": "a calculated one from the Alexandria database"}, "ground_state": {"method": "r²SCAN+U", "program": "dft", "energy_above_hull_meV_per_atom": 40}, "notes_on_the_results": {"notes": ["By their coarse meshes of k-points, the list's energies can be several meV off.", "This is the lowest state found from six collinear starts. The list's distances and energies, per Cr, are from rougher runs with fewer k-points, on the structure relaxed from parallel spins. With the two compared states relaxed and with the full k-points, the best other state of short period (spins opposed in none of the pairs at 5.80 Å and all at 7.11 Å) lies 17.7 meV per Cr higher. An order that turns over less often, as with two layers up and two down, or unevenly, as with one spin in four, lies closer to parallel spins, at +8.9 meV per Cr with the full k-points, but isn't counted as the best other state. The list leaves out further states, from +68 up.", "The electrons with a U may settle in several states, and this is the lowest that a search found in this cell.", "The ground state's Fermi level lies about 1.4 eV above a gap of about 0.4 eV, with 1 electron between them for every 15 atoms.", "The crystal comes out as a metal with its U, which suits insulators: a U favours moments, and an order of charges or orbitals that would open a gap can be missed."]}}